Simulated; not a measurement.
{"formula": "Mg4P6N12S", "space_group": "I-43m", "property": "point defect", "of": {"defect": "As on S's site"}, "method": {"name": "r²SCAN supercell at one k-point, searched from several starting structures in PBEsol, corrected for its size, and set against HSE06's band edges", "program": "VASP 6.6.1, with our DFT code for the band edges and the permittivity, and pydefect 0.10.1 for the correction", "known_error": "Twenty-four acceptors' levels were 0.26 eV from measured ones on average, and mostly too deep; formation energies were 0.5 eV off for Schottky and Frenkel pairs, nearly all in halides, and a like calculation of neutral oxygen vacancies was 0.8 eV off."}, "notes": ["The remaining notes are on the crystal's structure and ground state.", "The gap in r²SCAN is typically 20 to 30% too narrow, by our tests."], "caution": "Some of these results are doubtful; see the notes after them.", "structure": {"cell": {"a": 8.285}, "sites": [["Mg", "8c", 0.1713, 0.1713, 0.1713], ["P", "12d", 0.25, 0.5, 0], ["N", "24g", 0.1428, 0.1428, 0.4173], ["S", "2a", 0, 0, 0]], "relaxed_in": "r²SCAN", "starting_structure": "a measured one from the Crystallography Open Database"}, "values": {"host_band_gap_eV": 6.35, "stable_charges": [3, 1, 0, -1], "transition_levels": [{"charges": "+3/+1", "above_valence_band_eV": 0.26, "below_conduction_band_eV": 6.1}, {"charges": "+1/0", "above_valence_band_eV": 1.14, "below_conduction_band_eV": 5.22}, {"charges": "0/-1", "above_valence_band_eV": 2.41, "below_conduction_band_eV": 3.94}], "formation_energy_with_fermi_level_at_valence_band_top_eV": {"+3": -1.45, "+2": -0.99, "+1": -0.93, "0": 0.2, "-1": 2.61}, "formation_energy_with_fermi_level_in_mid_gap_eV": -0.56, "growth_for_these_energies": {"favours_the_defect": "most", "chemical_potentials_from_elements_at_0_K_eV": {"As": 0.0, "S": -3.62}, "in_equilibrium_with": ["elemental As", "N₂ gas at 1000 K and 1 bar", "solid MgP₄ from the Materials Project", "solid Mg₂PN₃ from the Materials Project"]}, "unpaired_electrons": {"+3": 0, "+1": 2, "0": 1, "-1": 0}, "capture_of_a_carrier": {"charge_before": 0, "captures": "electron", "zero_phonon_line_eV": 3.94, "relaxation_energy_eV": 0.71, "mean_phonon_energy_meV": 56, "huang_rhys_factor": 12.6, "classical_barrier_to_nonradiative_capture_eV": 3.71, "emission_peak_if_radiative_eV": 3.24, "emission_width_at_300_K_eV": 0.53}}, "ground_state": {"method": "r²SCAN", "program": "our DFT code", "energy_above_hull_meV_per_atom": 0, "magnetic_order": "none"}, "notes_on_the_results": {"notes": ["Charges from +3 to −1 were calculated, in a supercell of 92 atoms whose images lie 11.7 Å apart. There, at one mean-value k-point, away from Γ, VASP relaxed 20 defect structures with PBEsol, and then, with r²SCAN, the best at each charge that the defect held. A relaxation stops, often at its first step in the second functional, once it is predicted to gain under 4 meV more in the first or 8 meV in the second, and that gain is counted. One that runs out of steps may have up to 50 meV left. The size correction (after Kumagai and Oba) uses a static permittivity of 7.4.", "Aligned by the mean electrostatic potential, HSE06's valence-band top lies 0.66 eV below r²SCAN's, and its conduction-band bottom 0.17 eV above r²SCAN's, whose gap is 5.52 eV with the supercell's settings. Unless it is said below, a deep level stays put while those edges move, so its depth changes by that edge's shift.", "The level (+3/+1) takes more than one electron at once (negative U), and there the charge +2 lies 0.20 eV higher.", "At a charge of −1, it has 4 Mg at 2.45 Å, where S had 4 Mg at 2.46 Å. At a charge of 0, with one unpaired electron and 71% of the atoms' spin on one As, it has 4 Mg at 2.51 to 2.62 Å, where S had 4 Mg at 2.46 Å. At a charge of +1, with two unpaired electrons and 74% of the atoms' spin on one As, it has 4 Mg at 2.58 to 2.84 Å, where S had 4 Mg at 2.46 Å. At a charge of +3, it has 2 N at 2.07 Å, where S had 4 Mg at 2.46 Å (of which 4 Mg are now 2.86 to 5.16 Å away), and lies 2.3 Å off the site.", "At a charge of 0 the defect can capture an electron from the conduction-band bottom, which frees 3.94 eV. The atoms then move, by 1.7 amu^½ Å in mass-weighted distance, and give 0.71 eV to phonons, so the emission peaks at 3.24 eV. Of that relaxation, 0.25 eV is the correction for the cell's size, mostly for the ions' polarisation beyond it. The motion and its forces are only those within the cell. By the forces that set off that motion, the phonons' mean energy is 56 meV, and so the Huang–Rhys factor is 13. That makes the band 0.47 eV wide at half its height in the cold, and 0.53 eV at 300 K. The two states' parabolas cross 3.7 eV up, which is the classical barrier to capture without light. Any error in HSE06's gap passes into these energies. Stiff modes rule the phonons' mean energy, so the Huang–Rhys factor is a lower bound. In our tests in GaN, this method's emission peaks were 0.15 to 0.9 eV too low.", "That near the valence-band top, and at so high a charge, (+3/+1) may not lie in the gap at all, given the error of the correction for the cell's size.", "N₂ is taken as no richer than at 1000 K and 1 bar, and all else is at 0 K. With the Fermi level less than 0.93 eV above the valence-band top, or less than 3.74 eV below the conduction-band bottom, its energy is below zero, so it would form until it had pushed the Fermi level back.", "The size correction reaches 2.1 eV, so the energy at a charge of +3 is less sure. The level (+3/+1) lies inside r²SCAN's own valence band, and would leave the gap if it moved with that edge to HSE06's. By this method, the last hole at a charge of +3 is bound hardly more deeply, if at all, than one that traps itself in the perfect crystal, which gains 0.41 eV with its self-interaction avoided. So it may belong or pass to the host, and that charge may not be stable. Each charge's spin was chosen at a k-point that splits degenerate levels, and in PBEsol unless another came close there, so a higher one may be the true one. At a charge of +3 it has moved so far that it is really an interstitial beside a vacancy. Only the nearest neighbours are listed, so longer bonds may be left out. HSE06 often makes so wide a gap too narrow, by a few tenths of an eV or, in the widest, by over 2 eV, so levels may lie further from one edge or both than is given, and one just inside the true gap may be missed. The edges' error also passes into the formation energies of charged states, and of those with a shallow or localised carrier."]}, "run_times": {"this_property": ["Our DFT code, r²SCAN single point (23 atoms, 32 k-points): 11 s on 4 vCPUs (AMD EPYC).", "Our DFT code, HSE06 single point with band energies (23 atoms, 3×3×3 k-mesh, bands at 2 k-points): 33 s on 16 vCPUs (AMD EPYC).", "Our DFT code, r²SCAN single point with band energies (23 atoms, 4×4×4 k-mesh, bands at 4 k-points): 13 s on 4 vCPUs (AMD EPYC).", "Our DFT code, r²SCAN DFPT Γ-point phonons, permittivity and Born charges with their ground state (23 atoms, 32 k-points, further k-points of its own for the field's response): 92 s on 16 vCPUs (Intel Xeon).", "pydefect, finite-size charge corrections, 23 runs: 2 to 4 s each on 4 vCPUs, summing to 61 s.", "Its runs, timed or not, include those on the perfect crystal, and any on an element, but not those behind its hull of competing phases."]}}